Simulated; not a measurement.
{"formula": "TaNb2WSe8", "space_group": "Imm2", "property": "relaxed structure and formation energy", "method": {"name": "r²SCAN+rVV10", "program": "dft", "known_error": "On layered crystals in our tests, it missed measured formation enthalpies by 0.08 eV per atom and volumes by 1.9% on average. Its competing phases and elements may have used any of our builds. Put on one zero, their energies agreed within 0.13 meV per atom in nine of ten, but about one magnetic run in fifty ended in another state."}, "notes": ["A learned potential took the relaxation's first steps, and DFT finished it. No distortion of lower symmetry was looked for, except any that an order of spins or orbitals brings, so the crystal may be unstable against one.", "The values with spin–orbit coupling rest on a further run, with no atom moved and the spins started along c. All the others leave it out.", "The hull is built from a list of measured and predicted phases of these elements, in the same method. Most of those were relaxed by a learned potential and then loosely by DFT, which in a few left the potential's cell as it was.", "In our tests the cohesive energies of 22 transition metals missed by 0.4 eV per atom on average, and a compound carries its elements' errors in proportion.", "The states at the Fermi level are averaged over about 0.1 eV.", "A label such as Se1 counts that element's sites, in the structure's order.", "The formation energy is relative to bcc Ta, bcc Nb, bcc W and trigonal Se.", "Our list of phases has no other structure of this formula, so none was compared.", "r²SCAN+rVV10 can give a metal moments that are too large, or that the real one lacks, and can choose the wrong order."], "values": {"formation_energy_eV_per_atom": -0.879, "energy_above_hull_meV_per_atom": 14, "cohesive_energy_eV_per_atom": 5.2, "band_gap_eV": 0.0, "states_at_fermi_level_per_eV_per_atom": 0.24, "unenhanced_sommerfeld_coefficient_mJ_per_K2_per_mol_of_atoms": 0.56, "density_g_per_cm3": 7.51, "volume_Å3_per_atom": 21.78, "magnetic_order": "antiferromagnetic", "kind_of_order_is_decided_in_this_method": true, "net_moment_μB_per_formula_unit": 0.0, "formation_energy_with_spin_orbit_eV_per_atom": -0.875, "band_gap_with_spin_orbit_eV": 0.0, "states_at_fermi_level_with_spin_orbit_per_eV_per_atom": 0.27, "dimensions_of_bonding": 2, "is_polar": true, "nearest_neighbours_Å": {"W–Se": 2.55, "Ta–Se": 2.58, "Nb–Se": 2.59}, "neighbours": {"Ta": "6 Se (4 at 2.58 and 2 at 2.60 Å), 4 W (2 at 3.36 and 2 at 3.50 Å) and 2 Ta at 3.42 Å [TaSe₆ trigonal prism]", "Nb": "6 Se (1 at 2.59 and 5 at 2.60 Å) and 6 Nb (2 at 3.42 and 4 at 3.43 Å) [NbSe₆ trigonal prism]", "W": "6 Se (2 at 2.55 and 4 at 2.56 Å), 4 Ta (2 at 3.36 and 2 at 3.50 Å) and 2 W at 3.42 Å [WSe₆ trigonal prism]", "Se1": "2 W at 2.56 Å and 1 Ta at 2.60 Å", "Se2 and Se3": "3 Nb at 2.59 to 2.60 Å", "Se4": "1 W at 2.55 Å and 2 Ta at 2.58 Å"}, "lowest_mixture_of_other_formulas": [{"formula": "TaNb3Se8", "space_group": "Pm", "share_of_atoms": 0.667, "formation_energy_eV_per_atom": -0.993, "structure_is_by_analogy": true}, {"formula": "WSe2", "space_group": "P6_3/mmc", "share_of_atoms": 0.167, "formation_energy_eV_per_atom": -0.614, "structure_is_from": "the Materials Project"}, {"formula": "TaWSe4", "space_group": "Pm", "share_of_atoms": 0.167, "formation_energy_eV_per_atom": -0.776, "structure_is_from": "our own calculations"}], "energy_above_that_mixture_meV_per_atom": 14}, "structure": {"cell": {"a": 3.424, "b": 25.707, "c": 5.937}, "sites": [["Ta", "2a", 0, 0, 0], ["Nb", "4d", 0, 0.2499, 0.0064], ["W", "2b", 0, 0.5, 0.0137], ["Se", "4d", 0, 0.0628, 0.344], ["Se", "4d", 0, 0.1846, 0.6735], ["Se", "4d", 0, 0.3155, 0.6739], ["Se", "4d", 0, 0.4351, 0.3379]], "relaxed_in": "r²SCAN+rVV10", "before_relaxation": {"source": "a calculated one, made by putting other elements into a structure from the Materials Project or the Crystallography Open Database and relaxing it with the learned potential PET-OMat", "space_group": "Imm2", "cell": {"a": 3.442, "b": 26.785, "c": 5.977}, "sites": [["Ta", "2a", 0, 0, 0], ["Nb", "4d", 0, 0.2499, 0.0035], ["W", "2b", 0, 0.5, 0.007], ["Se", "4d", 0, 0.061, 0.3399], ["Se", "4d", 0, 0.1867, 0.67], ["Se", "4d", 0, 0.3134, 0.6706], ["Se", "4d", 0, 0.4375, 0.333]]}}, "notes_on_the_results": {"notes": ["Through its 6 Se, Ta shares edges with 2 Ta and 4 W. Through its 6 Se, Nb shares edges with 6 Nb. Through its 6 Se, W shares edges with 4 Ta and 2 W.", "The strongest bonds, judged by their lengths, form layers, and the shortest contact between those is Se–Se at 3.66 Å."]}, "run_times": {"relaxation_and_ground_state": ["The learned potential PET-MAD, first guess at the structure, which DFT may not use (12 atoms): 15 s on 4 vCPUs (AMD EPYC).", "r²SCAN+rVV10 single point, 2 runs (12 atoms): 24 s (48 k-points, spin-polarised) and 24 s (120 k-points, light settings) on 4 vCPUs (AMD EPYC).", "r²SCAN+rVV10 single point, 11 runs (spin-polarised, light settings): from 11 s (12 atoms, 120 k-points) to 69 s (24 atoms, 60 k-points) on 16 vCPUs (AMD EPYC), summing to 7.9 min.", "r²SCAN+rVV10 relaxation, 6 runs (spin-polarised): from 46 s (12 atoms, 480 k-points, 4 steps) to 5.2 min (24 atoms, 96 k-points, 11 steps) on 16 vCPUs (AMD EPYC), summing to 15 min.", "r²SCAN+rVV10 single point with band energies (24 atoms, 240 k-points, bands at 138 k-points, spin-polarised): 3.9 min on 16 vCPUs (AMD EPYC).", "r²SCAN+rVV10 single point with density of states (24 atoms, 45 k-points, 360-point k-mesh for the density of states, spin-polarised): 1.7 min on 16 vCPUs (AMD EPYC).", "r²SCAN+rVV10+SOC single point with density of states (24 atoms, 45 k-points, 360-point k-mesh for the density of states): 4.1 min on 16 vCPUs (AMD EPYC).", "Together these used 8.7 vCPU-hours."]}}